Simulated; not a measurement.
{"formula": "GaPOSe3", "space_group": "P1", "property": "piezoelectric response", "method": {"name": "r²SCAN, from the Berry phases and stresses of strained cells, the Born charges and the vibrations at Γ, at 0 K", "program": "dft", "known_error": "In our tests of r²SCAN on three crystals like wurtzite, d₃₃ was 2 to 20% from the measured one, and a soft crystal's coefficients, or those whose electrons' and atoms' parts largely cancel, can be much further off."}, "notes": ["The coefficients are the independent ones of one domain, in Voigt's notation, with x along a and y in the plane of a and b. e is for a held strain, and d for a free crystal. Both change sign in the inverted crystal.", "The remaining notes are on the crystal's structure and ground state.", "The gap in r²SCAN is typically 20 to 30% too narrow, by our tests."], "structure": {"cell": {"a": 5.493, "b": 6.012, "c": 5.871, "alpha": 120.26, "beta": 114.47, "gamma": 91.11}, "sites": [["Ga", "1a", 0, 0, 0], ["P", "1a", 0.7765, 0.2342, 0.4752], ["O", "1a", 0.8692, 0.0199, 0.2645], ["Se", "1a", 0.1396, 0.6033, 0.7884], ["Se", "1a", 0.4217, 0.3521, 0.2522], ["Se", "1a", 0.6294, 0.1032, 0.6981]], "relaxed_in": "r²SCAN", "starting_structure": "a calculated one from the Open Quantum Materials Database"}, "values": {"largest_longitudinal_e_C_per_m2": 0.2, "largest_longitudinal_d_pC_per_N": 5.5, "largest_shear_d_pC_per_N": 11.3, "size_of_hydrostatic_d_pC_per_N": 4.7, "largest_longitudinal_g_mV_m_per_N": 86.8, "largest_thickness_coupling_k2_percent": 1.0, "largest_shear_thickness_coupling_k2_percent": 1.9, "largest_clamped_film_e31f_C_per_m2": 0.2, "largest_harvesting_figure_GPa": 0.56, "e_C_per_m2": {"e11": 0.11, "e12": 0.12, "e13": 0.04, "e14": 0.02, "e15": -0.05, "e16": -0.04, "e21": -0.02, "e22": 0.02, "e23": 0.05, "e24": -0.04, "e25": -0.01, "e26": 0.02, "e31": 0.09, "e32": -0.14, "e33": -0.07, "e34": -0.02, "e35": 0.05, "e36": 0.11}, "d_pC_per_N": {"d11": 3.3, "d12": 4.0, "d13": -2.6, "d14": 1.1, "d15": -0.9, "d16": -2.2, "d21": -1.8, "d22": -0.4, "d23": 1.9, "d24": -1.6, "d25": -0.5, "d26": 1.5, "d31": 4.5, "d32": -1.4, "d33": -3.5, "d34": -2.3, "d35": 3.6, "d36": 9.1}}, "ground_state": {"method": "r²SCAN", "program": "dft", "energy_above_hull_meV_per_atom": 96, "magnetic_order": "none"}, "notes_on_the_results": {"notes": ["Elastic constants, with the atoms free and no field: C₁₁ = 46.6, C₁₂ = 3.9, C₁₃ = 25.1, C₂₂ = 40.3, C₂₃ = 22.3, C₃₃ = 47.8, C₄₄ = 26.3, C₅₅ = 31.1 and C₆₆ = 14.1 GPa, among others.", "The longitudinal e is largest in size along (x, y, z) = (−0.62, 0.59, 0.51), at −0.20 C/m². Of that, +0.31 comes from the electrons with the atoms held, and −0.51 from the atoms' shifts, to which the vibration at 962 cm⁻¹ (68% O and 32% P, by kinetic energy) gives −0.49.", "A plate's most nearly longitudinal thickness vibration has a coupling k² of up to 1.0%, with the plate's normal along (x, y, z) = (−0.59, 0.72, 0.36). Along it, the static permittivity with the cell held is 7.2, and the stiffness against stretching is 46 GPa. A shear thickness vibration's k² is up to 1.9%, with the normal along (x, y, z) = (−0.79, 0.24, 0.56). Its motion is along (x, y, z) = (0.08, 0.99, 0.07), with an e of 0.14 C/m² in size and a stiffness at zero field of 17.9 GPa. The static permittivity along that normal is 6.5.", "In a film that its substrate holds in the plane, the transverse coefficient e₃₁,f, which is the charge on its faces for a stretch in the plane, is up to 0.20 C/m² in size, with the film's normal along (x, y, z) = (0.35, 0.12, 0.93). With that normal, e₃₁,f is +0.20 C/m² for a stretch along (x, y, z) = (0.85, 0.38, −0.37), against −0.09 for one across that. Of the +0.20, −0.31 comes from the electrons with the atoms held, and +0.51 from the atoms' shifts. The harvesting figure e₃₁,f²/ε is up to 0.56 GPa, with the normal along (x, y, z) = (−0.82, −0.37, 0.44), where e₃₁,f is 0.19 C/m² in size and the film's relative permittivity is 7.0.", "In size, the largest longitudinal d is 5.5 pC/N, along (x, y, z) = (−0.66, 0.66, 0.36). The largest voltage coefficient g of a plate with electrodes on its faces, which is d over the free crystal's permittivity, both along its normal, is 86.8 mV m/N, along (x, y, z) = (−0.69, 0.62, 0.38). The largest shear coefficient of any cut is 11.3 pC/N in size, with the field along (x, y, z) = (−0.05, −0.20, 0.98), and the shear in the plane normal to the field. The hydrostatic coefficient, which is the polarisation that an equal pressure on all sides gives, is 4.7 pC/N in size."]}, "run_times": {"this_property": ["r²SCAN DFPT Γ-point phonons, permittivity and Born charges with their ground state (6 atoms, 5×5×5 k-mesh, further k-points of its own for the field's response): 51 s on 16 vCPUs (Intel Xeon).", "r²SCAN single point with Berry-phase polarisation, 13 runs (6 atoms, 5×5×5 k-mesh): 30 to 46 s each on 4 vCPUs (Intel Xeon), summing to 8.1 min.", "Together these used 46 vCPU-minutes."]}}